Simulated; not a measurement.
{"formula": "Y4SnS2", "space_group": "Cmcm", "property": "electric field gradients and quadrupole couplings", "method": {"name": "r²SCAN+rVV10", "program": "dft", "known_error": "In our tests on 74 crystals, 83 quadrupole couplings of various elements lay typically 10% from the measured ones, and within 25% four times in five, though small ones can be far off."}, "notes": ["The gradients are for atoms at rest. Vzz is the tensor's principal value of largest size. A coupling is the size of eQVzz/h, for the isotope's tabulated quadrupole moment Q (Stone, IAEA, INDC(NDS)-0833, 2021). A site's number counts its element's sites in the structure's order.", "Spin–orbit coupling is left out, which can move the gradients at and beside Sn. In our tests it moved some heavy elements' by next to nothing, and Bi's in Bi₂Se₃ by over half."], "caution": "Some of these results are doubtful; see the notes after them.", "values": {"sites": {"Y1": {"Vzz_1e21_V_per_m2": 3.39, "asymmetry": 0.33}, "Y2": {"Vzz_1e21_V_per_m2": -2.67, "asymmetry": 0.59}, "Y3": {"Vzz_1e21_V_per_m2": -3.55, "asymmetry": 0.05}, "Sn": {"Vzz_1e21_V_per_m2": -12.7, "asymmetry": 0.5}, "S": {"Vzz_1e21_V_per_m2": 1.71, "asymmetry": 0.93, "Vzz_axis": "along a", "isotope": "33S", "quadrupole_coupling_size_MHz": 2.87, "highest_NQR_line_MHz": 1.63}}}, "structure": {"cell": {"a": 4.082, "b": 12.821, "c": 13.264}, "sites": [["Y", "4a", 0, 0, 0], ["Y", "4c", 0, 0.4355, 0.25], ["Y", "8f", 0, 0.2663, 0.6177], ["Sn", "4c", 0, 0.1101, 0.25], ["S", "8f", 0, 0.3668, 0.0586]], "relaxed_in": "r²SCAN+rVV10", "starting_structure": "a calculated one from the Alexandria database"}, "ground_state": {"method": "r²SCAN+rVV10", "program": "dft", "energy_above_hull_meV_per_atom": 27, "magnetic_order": "none"}, "notes_on_the_results": {"notes": ["By Löwdin's projections, S's p orbital along the axis of Vzz holds 1.55 electrons, and the two across it 1.57 each on average. These counts move charge from anions to cations, so they compare only between sites with like neighbours, and to about 0.03 electron. In our tests an imbalance of under 0.2 electron followed the gradient poorly.", "At Y1, Y2, Y3 and Sn, a coarser mesh of k-points may change the gradient by up to a quarter, or by 0.04 × 10²¹ V/m² where it is small.", "Where the asymmetry is near 1, Vzz's sign and axis say little."]}, "run_times": {"this_property": ["r²SCAN+rVV10 single point with electric field gradients, 2 runs (14 atoms): 19 s (288 k-points) and 21 s (576 k-points) on 16 vCPUs (AMD EPYC).", "r²SCAN+rVV10 single point (14 atoms, 288 k-points): 19 s on 16 vCPUs (AMD EPYC).", "Together these used 16 vCPU-minutes."]}}